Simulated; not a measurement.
{"formula": "CsPrCdTe3", "space_group": "Cmcm", "property": "dielectric response", "method": {"name": "r²SCAN perturbation theory for the field, and r²SCAN+rVV10 finite displacements for the vibrations, at 0 K", "program": "our DFT code", "known_error": "In our tests against measurements, in r²SCAN, electronic permittivities of main-group and closed-shell compounds were typically 4% too high (65 crystals), and static ones under 20 were 4% off (85, mostly measured at room temperature), but no tested crystal had 4f in the core without being an oxide."}, "notes": ["The indices and the reflectance, at normal incidence, hold well below the gap and above the vibrations, and the polarisability is by Clausius and Mossotti's relation. A single permittivity is a mean over directions, and the single index and the reflectance follow from the mean electronic permittivity. The principal indices are listed lowest first, and the birefringence is their spread.", "Tensors have x along a and y in the plane of a and b, and a Born tensor is that of the atom at its site's listed position, with a row for each direction of the field. An element's sites are numbered in the structure's order.", "The listed frequencies are harmonic, at Γ and transverse, with each degenerate set given once. Stability away from Γ wasn't calculated.", "The values leave out spin–orbit coupling.", "The remaining notes are on the crystal's structure and ground state.", "Pr is calculated as trivalent, with its 4f electrons held in the core, so their moment and levels are left out. Its PAW file is pslibrary's, regenerated with an added f projector that was set by agreement with VASP.", "The gap in r²SCAN+rVV10 is typically 20 to 30% too narrow, by our tests.", "With spin–orbit coupling a gap in r²SCAN+rVV10 is usually too narrow, so it needn't be nearer the real one than the gap without.", "The ground state's values with spin–orbit coupling are our DFT code's without it, plus the changes that VASP finds in r²SCAN, since our DFT code can't add it with our PAW files that hold 4f electrons in the core."], "caution": "The crystal's structure or ground state is in some doubt; see the notes after the results.", "values": {"static_permittivity": 12.0, "electronic_permittivity": 6.14, "ionic_permittivity": 5.91, "refractive_index": 2.48, "principal_refractive_indices": [2.204, 2.598, 2.608], "birefringence": 0.404, "reflectance_below_the_gap": 0.181, "electronic_polarisability_Å3_per_formula_unit": 35.0, "static_permittivity_tensor": [[14.6, 0, 0], [0, 7.24, 0], [0, 0, 14.3]], "electronic_permittivity_tensor": [[6.75, 0, 0], [0, 4.86, 0], [0, 0, 6.8]], "born_charges_e": [{"site": "Cs", "mean": 1.42, "tensor": [[1.11, 0, 0], [0, 1.84, 0], [0, 0, 1.3]]}, {"site": "Pr", "mean": 3.78, "tensor": [[4.85, 0, 0], [0, 1.79, 0.4], [0, 0.37, 4.7]]}, {"site": "Cd", "mean": 1.57, "tensor": [[1.94, 0, 0], [0, 0.82, 0], [0, 0, 1.97]]}, {"site": "Te1", "mean": -2.31, "tensor": [[-2.28, 0, 0], [0, -1.2, 0], [0, 0, -3.44]]}, {"site": "Te2", "mean": -2.23, "tensor": [[-2.81, 0, 0], [0, -1.63, 0.1], [0, 0.17, -2.26]]}], "infrared_active_frequencies_cm-1": [24, 52, 54, 55, 57, 65, 67, 95, 99, 112, 117, 119, 127, 138, 160, 163], "permittivity_that_each_adds": [0.03, 0.01, 0.01, 0.26, 0.01, 0.37, 0.55, 0.0, 2.32, 1.64, 0.02, 0.27, 0.17, 0.09, 0.13, 0.04], "other_optical_frequencies_cm-1": [38, 39, 39, 44, 54, 57, 63, 87, 89, 98, 100, 106, 118, 119, 125, 138, 158], "highest_polar_longitudinal_frequency_cm-1": 168}, "structure": {"cell": {"a": 4.607, "b": 16.694, "c": 12.082}, "sites": [["Cs", "4c", 0, 0.2529, 0.25], ["Pr", "4a", 0, 0, 0], ["Cd", "4c", 0, 0.5398, 0.25], ["Te", "4c", 0, 0.9348, 0.25], ["Te", "8f", 0, 0.3713, 0.553]], "relaxed_in": "r²SCAN+rVV10", "starting_structure": "a measured one from the Crystallography Open Database"}, "ground_state": {"method": "r²SCAN+rVV10", "program": "our DFT code", "energy_above_hull_meV_per_atom": 0, "magnetic_order_without_4f_moments": "none"}, "notes_on_the_results": {"notes": ["Of the 5.91 that the ions add to the mean permittivity, 2.32 comes from the vibration at 99 cm⁻¹ (kinetic energy 57% Pr and 42% Te), 1.64 from that at 112 cm⁻¹ (44% Pr, 40% Te and 16% Cd) and 0.55 from that at 67 cm⁻¹ (81% Cs and 13% Te). The lowest vibration that adds 0.1 or more is at 55 cm⁻¹ (55% Cs, 28% Te and 15% Pr), and adds 0.26. The polar vibrations' mean frequency, weighted by what each adds and taken over inverse squares, is 91 cm⁻¹. That leaves out those under 55 cm⁻¹, which together add only 0.05.", "The lowest optical vibration's kinetic energy is 44% Te, 28% Pr and 27% Cs, and the highest one's 44% Cd, 39% Te and 17% Pr.", "The structure's symmetry forbids piezoelectricity.", "The remaining notes are on the crystal's structure and ground state.", "The ground state's band edges weren't searched for again with spin–orbit coupling, so its gap with that may be too wide."]}, "run_times": {"this_property": ["Our DFT code, r²SCAN+rVV10 finite-difference Γ-point phonons with their ground state (12 atoms, 48 k-points): 7.0 min on 16 vCPUs (AMD EPYC).", "Our DFT code, r²SCAN DFPT permittivity and Born charges with their ground state (12 atoms, 48 k-points, 256-point k-mesh for the field's response in a reduced basis): 5.7 min on 16 vCPUs (AMD EPYC).", "Together these used 3.4 vCPU-hours."]}}